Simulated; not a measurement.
{"formula": "AgWO4", "space_group": "P2/c", "property": "Bader charges", "method": {"name": "r²SCAN, with Bader's analysis of the density", "program": "our DFT code", "known_error": "In our tests on over 100 crystals, our DFT code's and VASP's mean charges of an element differed by 0.01 e in the median, and by about 0.3 e at most, in perchlorates, where our DFT code's match a calculation with all the electrons."}, "notes": ["Sites are numbered by element in the order of the structure's list, and are given only where an element's atoms differ by 0.05 e or more.", "A Bader charge is not an oxidation state: in a salt it's usually smaller, and in an alloy it also counts how the atoms share the space.", "Our own script averages the atoms' charges, and gives any maximum of the density on a bond between two like atoms of a non-metal or metalloid to those atoms.", "The values leave out spin–orbit coupling.", "The remaining notes are on the crystal's structure and ground state.", "r²SCAN can choose the wrong magnetic order, or give one to a crystal that really has none."], "caution": "The crystal's structure or ground state is in some doubt; see the notes after the results.", "structure": {"cell": {"a": 4.969, "b": 6.103, "c": 4.991, "beta": 93.4}, "sites": [["Ag", "2e", 0, 0.1812, 0.25], ["W", "2f", 0.5, 0.6685, 0.25], ["O", "4g", 0.2573, 0.1446, 0.5952], ["O", "4g", 0.2978, 0.4045, 0.0483]], "relaxed_in": "r²SCAN", "starting_structure": "a calculated one from the Open Quantum Materials Database"}, "values": {"mean_charges_e": {"Ag": 1.15, "W": 3.09, "O": -1.06}, "charges_of_unlike_sites_e": {"O1": -1.0, "O2": -1.12}, "mean_basin_volumes_Å3": {"Ag": 14.8, "W": 9.0, "O": 12.9}}, "ground_state": {"method": "r²SCAN", "program": "our DFT code", "energy_above_hull_meV_per_atom": 44, "magnetic_order": "antiferromagnetic"}, "notes_on_the_results": {"notes": ["The remaining notes are on the crystal's structure and ground state.", "Without a U, the gap in r²SCAN of a compound with moments on an open d shell can be several times too narrow."]}, "run_times": {"this_property": ["Our DFT code, r²SCAN single point with Bader charges (24 atoms, 300 k-points, spin-polarised): 79 s on 16 vCPUs (AMD EPYC)."]}}